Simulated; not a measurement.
{"property": "XPS core-level shifts at a defect", "host": "wurtzite AlN", "formula": "AlN", "space_group": "P6_3mc", "defect": "Pt on a site of Al", "symbol": "Pt_Al(-3)", "charge": -3, "series": ["Core-level shifts of the host's atoms around a guest on a site of Al in wurtzite AlN"], "method": "Every value is calculated by DFT, and not measured, in the plane-wave PAW program VASP 6.6.1. The cell has 160 sites, on a lattice from r²SCAN in our DFT code, with one mean-value k-point, a cutoff of 410 eV and the PAW files Al_GW, N and Pt. The start is the lowest state of this charge in an earlier search of many sites, shapes and spins, in r²SCAN and HSE06. Its relaxation is in the meta-GGA r²SCAN, as a closed shell. That state's bonds, charges and core levels are used to choose at most three atoms, within 5.5 Å of the defect. On that structure, r²SCAN, the screened hybrid HSE06 and the GGA PBEsol give each one's binding energy as the difference of two total energies (ΔSCF), without and with a whole core hole. Its electron leaves the cell, the valence electrons relax, and the atoms and the other core electrons are held. The hole has no spin, and there is no spin–orbit coupling. Such an energy holds a constant of the PAW file, so only its shift is given, from a reference in the same supercell. Our own code aligns each cell with the perfect one by its far atoms' core levels, and takes out the potential of a charged defect's images, as Kumagai and Oba's point charges (Phys. Rev. B 89, 195205) in the crystal's calculated static permittivity. Bader charges are from critic2, with the smooth valence density summed in the whole density's basins, so they can differ from all-electron ones. The warm-ups start from neutral atoms' density, which in a charged cell draws a harmless warning from VASP's mixer (BRMIX).", "definitions": "A positive shift is to a higher binding energy. It's that between two peaks of one sample, with one Fermi level, in the limit of few defects. A defect that moves the Fermi level also moves all the peaks together, which isn't counted. A charged defect's own potential is counted, with no screening by free carriers or by a nearby defect of the other sign. The initial-state part is from the Kohn–Sham core level in the ground state, and the screening part is the rest, which is negative where the electrons screen the hole better than at the reference. The final state is the one that an SCF with a closed shell reached, and there are no satellites, widths or intensities. Few atoms lie beside a dilute defect, so a shift doesn't show that its peak could be seen. A small v is a vacancy.", "lab_check": "This method missed its lab check, whose mark was a mean miss of 25%. On 36 shifts of a host's atom with one or two known bonds changed, r²SCAN's mean miss was 0.63 eV, or 56% of the measured shifts' mean size (59% in HSE06 and 52% in PBEsol). Of the 34 that were measured at 0.3 eV or more, it gave 33 the right sign and 1 almost no shift, but it gave the smaller shift of Si–H in silicon the wrong sign. All are lines of O, C, Si, Ge or As, so no metal's line was checked, and none was measured at a lone defect in a bulk crystal. They are of the same bond at a surface, at an interface or in a film, where its strain, screening and charge differ. Our shift was too large in 13 of the 14 where our defect was charged (mostly O–H), and too small in 15 of the 22 where it was neutral. On 6 shifts between two forms of a guest, mostly in heavily doped or implanted samples, r²SCAN's mean miss was 2.55 eV (89%), with every sign right. Most of that miss is from two shifts in SiO₂ between forms of opposite charge, which it made about 2.5 times too large.", "known_error": "In our tests in r²SCAN, a cell about twice as large moved 35 shifts at 16 charged defects by a mean 0.02 eV (1.5% of their mean size) and at most 0.08, and 12 shifts at 6 neutral ones by a mean 0.04 eV (6%) and at most 0.15, at a deep defect in silicon. A cutoff of 600 eV with harder PAW files for the light elements moved 20 shifts by a mean 0.01 eV (0.7%). Like atoms' core levels in the perfect cells differ by up to 0.04 eV, and mostly by under 0.01, so a shift of under 0.1 eV means little. Searching 47 defects again, with three times the random moves, found a state that was over 0.1 eV lower at 5 of their 154 stable charges (3%), all in oxides.", "notes": ["Pt's own line isn't given, as this defect is the reference for Pt's other forms in this crystal.", "In our tests on a few gas molecules, the frozen core of this PAW file for Al put two Al 2p shifts a mean 0.15 eV (12%) off all-electron ΔSCF's in PySCF."], "lines": [{"line": "N 1s", "atom": "N2", "which": "the N whose bonds the defect changes most, or one of several such, which is on or near a site of its own, 2.1 Å from the nearest part of the defect", "neighbours_in_r²SCAN": "3 Al at 1.78 to 1.82 Å and 1 Pt at 2.10 Å", "Bader_charge_in_r²SCAN_e": -2.1, "against": "the line of N in the perfect crystal", "shift_eV": {"r²SCAN": -2.41, "HSE06": -2.41, "PBEsol": -2.26}, "agreement_between_methods": "The three methods agree on the sign. They span 0.15 eV, or 6% of their mean size.", "parts_in_r²SCAN_eV": {"initial_state": -2.15, "screening": -0.26}, "alignment_and_images_included_in_r²SCAN_eV": -1.13, "reference_sites_in_r²SCAN": [{"neighbours": "4 Al at 1.89 to 1.90 Å", "Bader_charge_e": -2.4}]}, {"line": "Al 2p", "atom": "Al4", "which": "the Al whose bonds the defect changes most, or one of several such, which is on or near a site of its own, 2.4 Å from the nearest part of the defect", "neighbours_in_r²SCAN": "4 N at 1.88 to 1.99 Å and 1 Pt at 2.45 Å", "Bader_charge_in_r²SCAN_e": 2.4, "against": "the line of Al in the perfect crystal", "shift_eV": {"r²SCAN": -1.77, "HSE06": -1.75, "PBEsol": -1.71}, "agreement_between_methods": "The three methods agree on the sign. They span 0.06 eV, or 3% of their mean size.", "parts_in_r²SCAN_eV": {"initial_state": -1.58, "screening": -0.19}, "alignment_and_images_included_in_r²SCAN_eV": -1.12, "reference_sites_in_r²SCAN": [{"neighbours": "4 N at 1.89 to 1.90 Å", "Bader_charge_e": 2.4}]}, {"line": "N 1s", "atom": "N6", "which": "of the N at and around the defect, the one with the largest initial-state shift, which is on or near a site of its own, 2.5 Å from the nearest part of the defect", "neighbours_in_r²SCAN": "3 Al at 1.79 to 1.80 Å", "Bader_charge_in_r²SCAN_e": -2.26, "against": "the line of N in the perfect crystal", "shift_eV": {"r²SCAN": -2.8, "HSE06": -2.79, "PBEsol": -2.66}, "agreement_between_methods": "The three methods agree on the sign. They span 0.14 eV, or 5% of their mean size.", "parts_in_r²SCAN_eV": {"initial_state": -2.49, "screening": -0.31}, "alignment_and_images_included_in_r²SCAN_eV": -1.12, "reference_sites_in_r²SCAN": [{"neighbours": "4 Al at 1.89 to 1.90 Å", "Bader_charge_e": -2.4}]}], "structure_in_r²SCAN": {"shape": "One Pt lies 0.58 Å from a 4-fold site of Al, with 4 N at 2.10 to 2.52 Å and 3 Al at 2.45 to 2.68 Å.", "largest_force_eV_per_Å": 0.03, "triplet_above_the_closed_shell_at_this_structure_and_k_point_eV": 3.37, "nearest_and_most_shifted_atoms": {"columns": "atom, x, y and z (Å from the defect's middle), Bader charge (e), and initial-state shift (eV; Al 2p and N 1s) from its own site in the perfect crystal, or for one of the defect's own atoms from its reference", "rows": ["Pt1 0.000 0.000 0.000 -0.60 –", "N2 0.000 1.713 -1.223 -2.10 -2.15", "N3 -0.001 -0.542 2.083 -2.17 -1.78", "Al4 -0.001 1.338 2.047 +2.40 -1.58", "N5 -1.743 -1.467 -1.061 -2.26 -2.49", "N6 1.743 -1.471 -1.063 -2.26 -2.49", "Al7 1.520 2.177 -0.332 +2.40 -1.61", "Al8 -1.520 2.178 -0.330 +2.40 -1.60", "Al9 -1.594 -1.369 2.149 +2.40 -1.47", "Al10 1.592 -1.370 2.151 +2.40 -1.47", "Al11 3.044 -0.436 -0.368 +2.40 -1.59", "Al12 -3.046 -0.434 -0.368 +2.40 -1.59", "N13 1.594 2.315 1.584 -2.40 -1.47", "N14 -1.595 2.318 1.588 -2.40 -1.47", "Al15 0.000 1.368 -2.969 +2.40 -1.65", "Al16 -1.546 -1.334 -2.847 +2.40 -1.54"]}, "primitive_cell_Å": ["3.1071 0.0000 0.0000", "-1.5536 2.6908 0.0000", "0.0000 0.0000 4.9789"], "supercell_matrix": [[-4, 0, 0], [1, -2, 2], [2, 5, 0]], "nearest_image_Å": 12.4}, "run_times": ["r²SCAN relaxation in VASP, with core levels and a triplet's single point (160 atoms): 474 s on 16 vCPUs (AMD EPYC).", "r²SCAN relaxation of the perfect cell in VASP, with core levels (160 atoms): 205 s on 16 vCPUs (AMD EPYC).", "r²SCAN single point in VASP, and its Bader charges in critic2, 2 runs (160 atoms): 180 to 245 s each on 16 vCPUs (AMD EPYC).", "r²SCAN single points without a core hole and with each, in VASP, from a semilocal warm-up, 3 runs (160 atoms): 252 to 598 s each on 16 vCPUs (AMD EPYC).", "HSE06 single point without a core hole, in VASP, from a semilocal warm-up, 2 runs (160 atoms): 524 to 627 s each on 16 vCPUs (Intel Xeon).", "HSE06 single point with a core hole, in VASP, from a semilocal warm-up, 5 runs (160 atoms): 381 to 618 s each on 16 vCPUs (AMD EPYC, Intel Xeon).", "PBEsol single points without a core hole and with each, in VASP, from a semilocal warm-up, 3 runs (160 atoms): 89 to 394 s each on 16 vCPUs (Intel Xeon).", "PBEsol single point without a core hole, in VASP, from a semilocal warm-up (160 atoms): 59 s on 16 vCPUs (Intel Xeon)."]}